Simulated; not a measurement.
{"material": "amorphous Zn₇₄Al₂₆ oxide", "family": "amorphous oxide semiconductors", "design": {"base": "Zn", "second": "Al", "second_percent": 26, "third": null, "third_percent": 0, "fourth": null, "fourth_percent": 0}, "nominal_atomic_percent": {"Al": 12.21, "O": 53.05, "Zn": 34.74}, "method": "One cell of this glass, which learned potentials quenched from the melt and DFT then relaxed. One cell's values scatter about the glass's. Springs kept the hot anions from pairing. So fast a quench leaves more disorder than a real glass has, and the composition may really crystallise or unmix. VASP then calculated the cells in r²SCAN+rVV10 at one k-point, without spin. A cell counts as relaxed if no force is over 0.15 eV/Å. A learned potential proposes how the ions follow a strain or a field, and directions in which it slides are pinned. That can leave one cell's modulus a fifth too high. The moduli are Voigt's averages, an upper bound. Neighbours are counted within 1.32 times the cation's usual distance to its three nearest anions, and their means are over the cations. The mean bond length averages each kind of bond's median. The formation energy is from the elements' crystals and molecules, whose runs had their own cutoff and k-meshes, with no correction. The electrons' responses are plain r²SCAN's. The spectrum is of independent electrons on a finer mesh, with the empty bands raised by HSE06's shift. Tauc's line is fitted where α is 30,000 to 200,000 per cm, and no gap is given where it ends well below the cells' lowest transitions. The index is at 633 nm, from ε∞ in a finite field, with that spectrum's dispersion.", "check_against_measurements": {"summary": "Against measurements on dense films and bulk glasses of oxides and oxynitrides, this method's mean error, and its root-mean-square error in a change, were: density 1% low and 5% (45 cases); Young's modulus 18% low and 21% (29 cases); index 1% high and 3% (34 cases); dielectric constant κ 3% low and 37% (76 cases); Tauc gap 13% low and 23% (31 cases, and 1 with no value). Over amorphous materials of all sorts, they were 1% high and 2% for 50 bond lengths, and 1% high and 13% for 53 coordination numbers. No formation energy or thermal conductivity was compared.", "properties": {"density": {"bar": "met", "least_change_taken_as_resolved": "12%"}, "Young's modulus": {"bar": "missed, with an error in a change of 21% (23% among films), against a bar of 11% and 64% for predicting no change", "least_change_taken_as_resolved": "26%"}, "refractive index": {"bar": "missed, with an error in a change of 4.1% among films, against a bar of 3.5% and 19% for predicting no change", "least_change_taken_as_resolved": "7%"}, "dielectric constant κ": {"bar": "missed, with an error in a change of 37% (45% among films), against a bar of 15% and 90% for predicting no change", "least_change_taken_as_resolved": "57%"}, "mean bond length": {"bar": "missed, with an error in a change of 2.7% among films, against a bar of 2% and 22% for predicting no change", "least_change_taken_as_resolved": "4%"}, "mean coordination number": {"bar": "missed, with an error in a change of 13% (15% among films), against a bar of 10% and 69% for predicting no change", "least_change_taken_as_resolved": "17%"}}}, "atoms_in_the_cell": {"Al": 12, "O": 52, "Zn": 34}, "density_g_per_cm3": 4.806, "youngs_modulus_gpa": 96.446, "mean_coordination": 4.196, "mean_bond_length_angstrom": 1.935, "formation_energy_ev_per_atom": -2.039, "bulk_modulus_gpa": 96.783, "shear_modulus_gpa": 36.151, "failures": [], "structure_from_the_learned_potential": {"cubic_cell_side_angstrom": 10.572, "positions_angstrom": {"Al": [[1.323, 7.764, 6.962], [9.154, 9.207, 6.358], [6.99, 6.026, 2.85], [8.749, 6.216, 0.048], [7.704, 1.547, 6.485], [10.151, 2.611, 5.445], [0.741, 7.142, 1.664], [9.466, 4.786, 2.77], [3.816, 7.205, 1.994], [6.255, 0.836, 1.962], [0.766, 8.834, 4.168], [7.362, 8.303, 8.673]], "O": [[5.506, 6.102, 1.864], [10.07, 5.817, 6.301], [2.307, 6.905, 0.9], [2.077, 10.017, 4.475], [8.864, 0.289, 6.923], [4.655, 8.378, 0.837], [5.336, 9.653, 5.523], [10.048, 3.525, 1.532], [2.311, 2.305, 3.331], [5.117, 4.042, 4.33], [10.305, 3.912, 4.213], [3.173, 5.89, 3.069], [7.215, 9.999, 2.584], [6.407, 1.334, 7.678], [9.677, 9.151, 4.682], [10.527, 8.766, 7.32], [8.712, 2.989, 6.389], [4.035, 8.39, 3.4], [4.015, 0.351, 8.714], [7.788, 8.242, 6.964], [2.639, 0.208, 1.044], [0.993, 2.323, 6.446], [8.526, 9.329, 9.509], [7.889, 4.756, 3.817], [6.915, 7.295, 4.024], [10.167, 1.334, 4.217], [4.731, 0.812, 2.802], [0.872, 8.735, 2.416], [4.646, 6.742, 6.212], [8.274, 5.726, 1.637], [5.644, 8.682, 8.668], [6.321, 0.441, 0.221], [0.69, 10.161, 9.572], [7.017, 1.444, 4.88], [2.397, 4.777, 5.665], [1.5, 7.522, 5.199], [0.095, 6.087, 2.899], [3.914, 3.512, 0.879], [6.88, 5.306, 6.784], [9.168, 5.01, 9.402], [9.579, 0.278, 1.554], [6.423, 3.692, 9.675], [3.752, 1.698, 5.759], [9.001, 1.953, 9.75], [4.035, 3.743, 7.789], [2.825, 8.712, 7.3], [7.153, 2.314, 2.129], [4.223, 6.051, 9.402], [7.351, 6.872, 9.734], [1.271, 4.199, 9.095], [1.273, 6.857, 8.472], [10.137, 7.259, 0.306]], "Zn": [[6.93, 1.886, 9.559], [8.928, 0.035, 3.508], [0.505, 2.54, 2.882], [3.284, 3.361, 4.64], [5.036, 4.707, 6.37], [10.541, 8.328, 9.306], [0.761, 5.556, 4.778], [6.798, 3.105, 3.876], [3.519, 8.997, 5.406], [5.158, 0.911, 4.738], [7.374, 4.803, 8.543], [5.955, 8.896, 3.634], [4.424, 1.905, 7.588], [4.699, 9.906, 10.296], [1.897, 1.198, 5.148], [4.365, 4.506, 2.426], [4.201, 7.38, 8.004], [2.321, 10.135, 8.658], [10.555, 5.398, 8.051], [8.487, 4.905, 5.75], [4.553, 4.074, 9.719], [2.082, 3.704, 7.329], [6.586, 7.117, 5.902], [0.781, 10.306, 1.024], [5.558, 6.866, 10.563], [10.284, 3.444, 9.991], [8.073, 9.869, 0.717], [2.294, 5.829, 9.858], [3.372, 6.347, 4.844], [3.197, 9.992, 2.692], [9.598, 0.389, 8.766], [3.267, 1.932, 1.613], [8.776, 2.056, 1.174], [5.48, 10.121, 7.392]]}}, "structure_relaxed_by_dft": {"cubic_cell_side_angstrom": 10.53, "positions_angstrom": {"Al": [[1.339, 7.755, 6.941], [9.118, 9.165, 6.323], [6.956, 5.997, 2.833], [8.723, 6.188, 0.038], [7.67, 1.538, 6.45], [10.104, 2.606, 5.44], [0.751, 7.119, 1.653], [9.425, 4.772, 2.76], [3.804, 7.159, 1.993], [6.231, 0.812, 1.937], [0.762, 8.789, 4.149], [7.331, 8.268, 8.64]], "O": [[5.464, 6.065, 1.864], [10.008, 5.807, 6.277], [2.313, 6.881, 0.894], [2.068, 9.966, 4.465], [8.825, 0.286, 6.882], [4.653, 8.346, 0.859], [5.342, 9.612, 5.498], [10.01, 3.516, 1.526], [2.309, 2.265, 3.312], [5.086, 4.015, 4.315], [10.258, 3.895, 4.201], [3.126, 5.841, 3.051], [7.193, 9.941, 2.556], [6.378, 1.339, 7.638], [9.628, 9.09, 4.646], [10.499, 8.754, 7.284], [8.661, 2.988, 6.374], [4.005, 8.333, 3.405], [4.002, 0.378, 8.683], [7.765, 8.204, 6.939], [2.668, 0.181, 0.994], [0.973, 2.3, 6.458], [8.503, 9.279, 9.473], [7.849, 4.727, 3.789], [6.894, 7.262, 4.006], [10.132, 1.322, 4.223], [4.71, 0.786, 2.781], [0.9, 8.709, 2.4], [4.603, 6.743, 6.184], [8.24, 5.725, 1.627], [5.619, 8.647, 8.637], [6.299, 0.428, 0.204], [0.684, 10.143, 9.527], [7.004, 1.413, 4.84], [2.369, 4.752, 5.65], [1.503, 7.489, 5.185], [0.083, 6.084, 2.892], [3.842, 3.509, 0.853], [6.835, 5.298, 6.757], [9.147, 4.981, 9.36], [9.554, 0.286, 1.56], [6.414, 3.681, 9.657], [3.726, 1.678, 5.748], [8.974, 1.952, 9.707], [4.023, 3.755, 7.757], [2.824, 8.711, 7.274], [7.099, 2.306, 2.101], [4.215, 6.03, 9.372], [7.328, 6.83, 9.68], [1.29, 4.174, 9.08], [1.29, 6.828, 8.428], [10.108, 7.232, 0.299]], "Zn": [[6.906, 1.874, 9.522], [8.883, 0.037, 3.499], [0.508, 2.522, 2.872], [3.249, 3.335, 4.632], [5.008, 4.706, 6.337], [10.501, 8.307, 9.264], [0.745, 5.546, 4.76], [6.77, 3.081, 3.858], [3.526, 8.945, 5.386], [5.129, 0.912, 4.712], [7.357, 4.781, 8.501], [5.923, 8.85, 3.605], [4.422, 1.925, 7.563], [4.632, 9.886, 10.281], [1.865, 1.169, 5.158], [4.322, 4.461, 2.416], [4.173, 7.363, 7.991], [2.299, 10.156, 8.594], [10.526, 5.373, 8.012], [8.431, 4.899, 5.716], [4.547, 4.059, 9.682], [2.077, 3.687, 7.314], [6.537, 7.119, 5.881], [0.79, 10.28, 1.007], [5.554, 6.848, 10.524], [10.269, 3.423, 9.965], [8.07, 9.795, 0.724], [2.295, 5.795, 9.824], [3.345, 6.316, 4.819], [3.158, 9.935, 2.683], [9.564, 0.398, 8.715], [3.271, 1.903, 1.596], [8.732, 2.053, 1.164], [5.448, 10.087, 7.37]]}}, "run_times": ["melt and quench on the learned potential PET-MAD-S 1.6 (with VASP's single points, to correct its pressure), 6 runs (98 to 100 atoms): 3,116 to 4,545 s each on 16 vCPUs (AMD EPYC, Intel Xeon).", "r²SCAN+rVV10 relaxation in VASP, 6 runs (98 to 100 atoms): 551 to 1,178 s each on 16 vCPUs (AMD EPYC, Intel Xeon).", "r²SCAN response to a field in VASP, 4 runs (98 to 100 atoms): 1,215 to 2,514 s each on 16 vCPUs (AMD EPYC, Intel Xeon).", "r²SCAN response to a field in VASP (again, by damped steps, as the Born charges had missed their sum rule) (100 atoms): 2,980 s on 16 vCPUs (AMD EPYC).", "r²SCAN+rVV10 force constants in VASP, 4 runs (98 to 100 atoms): 1,378 to 1,771 s each on 16 vCPUs (AMD EPYC).", "r²SCAN+rVV10 elastic constants in VASP, 6 runs (98 to 100 atoms): 1,895 to 3,147 s each on 16 vCPUs (AMD EPYC, Intel Xeon).", "HSE06 levels in VASP, 4 runs (98 to 100 atoms): 292 to 341 s each on 16 vCPUs (AMD EPYC, Intel Xeon).", "r²SCAN optical spectrum in VASP, 4 runs (98 to 100 atoms): 1,070 to 1,717 s each on 16 vCPUs (AMD EPYC, Intel Xeon)."]}